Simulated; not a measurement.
{"formula": "Rh3P2", "space_group": "P-4m2", "property": "plasma frequency and Fermi velocity", "method": {"name": "r²SCAN", "program": "The DFT code and BoltzTraP2 26.3.1", "known_error": "In our tests on 28 metals, its plasma frequencies missed the measured ones by 13% in the median and were mostly too high, most of all in the magnets Fe and FeSn, at 1.7 and 2.6 times the measured."}, "notes": ["BoltzTraP2 interpolated the bands from 264 irreducible k-points. The sums over the Fermi surface are at 300 K, without spin–orbit coupling. The plasma frequency is Drude's, unscreened. All electrons are taken to have one mean free path λ, which isn't calculated. Correlations that make electrons heavier are left out."], "values": {"plasma_frequency_eV": 3.71, "rms_fermi_velocity_1e5_m_per_s": 4.07, "resistivity_times_mean_free_path_1e-16_ohm_m2": 15.4, "lowest_plasma_frequency_eV": 3.48, "highest_plasma_frequency_eV": 4.14, "resistivity_times_mean_free_path_along_best_axis_1e-16_ohm_m2": 13.5, "resistivity_times_mean_free_path_along_worst_axis_1e-16_ohm_m2": 16.5}, "structure": {"cell": {"a": 3.344, "c": 6.207}, "sites": [["Rh", "1a", 0, 0, 0], ["Rh", "2g", 0, 0.5, 0.3683], ["P", "2g", 0, 0.5, 0.7442]], "relaxed_in": "r²SCAN", "starting_structure": "a calculated one from the Materials Project"}, "ground_state": {"method": "r²SCAN", "program": "dft", "energy_above_hull_meV_per_atom": 67, "magnetic_order": "none"}, "notes_on_the_results": {"notes": ["The plasma frequency is 3.48 eV in the ab plane and 4.14 along c, with a root mean square of 3.71.", "The resistivity times λ is 16.5 × 10⁻¹⁶ Ω m² in the ab plane and 13.5 along c, with a harmonic mean of 15.4."]}, "run_times": {"this_property": ["r²SCAN single point with band energies, 3 runs (5 atoms, 648 k-points): from 14 s (bands at 264 k-points) to 23 s (bands at 108 k-points) on 4 vCPUs, summing to 59 s.", "BoltzTraP2, band interpolation and Boltzmann transport, 2 runs (5 atoms, 4 bands): 3 s (108 irreducible k-points) and 4 s (264 irreducible k-points) on 4 vCPUs (Intel Xeon).", "Together these used 4.4 vCPU-minutes."]}}